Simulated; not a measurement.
{"step": "Hacac* → acac* + H*", "abbreviations": {"Hacac": "acetylacetone (enol), C5H8O2", "acac": "acetylacetonate, C5H7O2"}, "face": "CoSi₂(110)", "about": "Part of a network of reactions for the thermal atomic layer deposition of CoSi2 on itself. The slab was cut from the crystal at rev-vdW-DF2's lattice (a = 5.349 Å), and is 7.6 Å thick, with its lowest 60% of atoms held and Co and Si outermost. In rev-vdW-DF2 its surface energy is 16% above that of the lowest face that was tried, (111), at chemical potentials midway between those of the film's equilibria with its two neighbouring solids. In rev-vdW-DF2's tests of this slab with Cl, CO and an adatom, a finer k-mesh than the energies' moved an energy of adsorption by up to 0.03 eV (1.8%), a wider cell (where the site was the same) by 0.02 eV (1.3%), and more held layers by 0.03 eV (1.8%), where the percentages are of those energies' mean size.", "method": "Plane-wave PAW DFT in our DFT code. rev-vdW-DF2 made the structures and vibrations, from starts that learned potentials proposed, and r²SCAN+rVV10, optB88-vdW and RPBE are single points on those structures. optB88-vdW is close kin to rev-vdW-DF2, so their agreement shows little, and RPBE has no dispersion, so it binds large fragments too weakly. A star marks what is adsorbed. Each fragment is alone in its cell on a clean face, where a film that grows is crowded and rough. Energies are electronic, with no zero-point energy unless they say so. The slab is Co30Si60, with its lowest 54 atoms held, in a cell of 1.21 nm² by 25 Å, with a dipole correction. Its k-mesh is 2×2 shifted for structures and 3×3 shifted for energies, which are extrapolated from a Gaussian smearing of 0.2 eV. Each energy had a search for lower electronic states. rev-vdW-DF2's also tested for a magnet, and the other methods have spin only where it found one. Wavenumbers are with the slab held still, so by the reduced mass the stretch of a bond to one of its atoms is too low, by up to about half where that atom is much the lighter. Reactants and products are each at their lowest found, and apart, from runs that aren't among those timed here. Free molecules and solids were relaxed in rev-vdW-DF2 too, in cells and meshes of their own, and each method has one cutoff for them and the slab. Atoms count as bonded within 1.22 times the sum of their covalent radii plus 0.1 Å, and hollows of different stacking aren't told apart.", "search": "The learned potential PET-MAD began 18 scans and 40 guesses with the bonds half made, and refined the lowest, which it also tried at 24 other places. Another learned potential climbed from 32 copies of the lowest tops. DFT tried 4 of the lowest paths, and a lower one may exist. Moves between sites and conformers are taken to be faster than the step. One calculator jumped between all these structures, which is the likely cause of any warning on its trajectory's energy.", "known_errors": ["Against 15 barriers of small molecules on Ru, Rh, Ir and NiAl, derived from measurements (three are those of functionals that match molecular beams, one of them RPBE), the mean absolute error was 0.41 eV (46% of the mean size) in rev-vdW-DF2, 0.50 (55%) in r²SCAN+rVV10, 0.35 (39%) in optB88-vdW and 0.16 (18%) in RPBE. On average rev-vdW-DF2 put the 7 from the gas 0.56 eV (77%) too low, the 5 splittings on the surface 0.29 eV (31%) too low and the 3 recombinations 0.28 eV (22%) too high. In rev-vdW-DF2, 29 differences between them of over 0.2 eV (0.87 on average) were 58% off, and 86% had the right sign. So rev-vdW-DF2 missed our pass mark (0.2 eV and 25%, with differences under 50% off and 85% right in sign). RPBE met it. Trends between faces are barely tested. No measured case had a halogen, a precursor or a large ligand, or was on Mo or a silicide.", "A random 162 steps were searched again on PET-MAD alone, about three times as hard and from another seed. In rev-vdW-DF2 its top was over 0.1 eV lower (about 14% of a typical barrier) in 24, and that much higher in 11. Only 10 of the lower ones were converged saddles that lead to the products, and those were at most 0.5 eV lower.", "As a test of the program alone, VASP made r²SCAN+rVV10 single points on the same structures for 1099 steps of smaller fragments without spin. Its barriers differed from our DFT code's by a mean 0.004 eV (0.6% of their mean size), and by at most 0.03."], "outcome": "The top is a saddle that was converged on DFT's forces, with a negative curvature along its mode. DFT relaxations from its two sides gave the structures before and after it. Those could stop at 0.05 eV/Å, so either may be a shelf and no true minimum.", "top_above_the_reactants_eV": {"rev-vdW-DF2": 0.58, "r²SCAN+rVV10": 0.58, "optB88-vdW": 0.63, "RPBE": 0.52, "range": "0.11 eV, 19% of their mean size (0.05 eV without RPBE)"}, "top_above_the_free_molecule_eV": {"rev-vdW-DF2": -1.0, "r²SCAN+rVV10": -1.32, "optB88-vdW": -1.0, "RPBE": 0.7, "range": "2.02 eV, 201% of their mean size (0.32 eV without RPBE)", "signs": "differ, but only by RPBE's"}, "reaction_energy_eV": {"rev-vdW-DF2": -0.42, "r²SCAN+rVV10": -0.54, "optB88-vdW": -0.46, "RPBE": -0.58, "range": "0.16 eV, 32% of their mean size (0.12 eV without RPBE)", "signs": "agree"}, "rates": {"about": "By transition-state theory, at kT/h over the highest in free energy of the top and the two sides, with no tunnelling, diffusion or count of equivalent paths. Where two fragments meet, a constant is per site, and is to be multiplied by both coverages. The adsorbate's atoms vibrate harmonically on a rigid slab, with imaginary modes and those under 50 cm⁻¹ raised to that, which understates the entropy of what is loosely bound.", "°C": [200, 300, 400], "forward": {"rev-vdW-DF2_zero_point_change_to_the_top_eV": -0.16, "rev-vdW-DF2_prefactor_over_the_top_at_300_°C_per_s": "1.8e+13", "log10_rate_constant_per_s": {"rev-vdW-DF2": [8.7, 9.6, 10.2], "r²SCAN+rVV10": [8.7, 9.5, 10.2], "optB88-vdW": [8.1, 9.1, 9.8], "RPBE": [9.4, 10.1, 10.7], "range": [1.3, 1.0, 0.9], "range_without_RPBE": [0.6, 0.5, 0.4]}}, "backward": {"rev-vdW-DF2_zero_point_change_to_the_top_eV": -0.1, "rev-vdW-DF2_prefactor_over_the_top_at_300_°C_per_s": "6.7e+12", "log10_rate_constant_per_s": {"rev-vdW-DF2": [3.2, 4.9, 6.2], "r²SCAN+rVV10": [1.8, 3.8, 5.2], "optB88-vdW": [2.2, 4.1, 5.4], "RPBE": [2.2, 4.1, 5.5], "range": [1.4, 1.1, 1.0], "range_without_RPBE": [1.4, 1.1, 1.0]}}, "from_the_gas": {"about": "Of an ideal gas that is trapped at every collision, and then either leaves or takes this step, on 15 sites a nm².", "collisions_per_site_and_s_at_10_Pa": [8100.0, 7300.0, 6800.0], "log10_chance_per_collision": {"rev-vdW-DF2": [0.0, 0.0, 0.0], "r²SCAN+rVV10": [0.0, 0.0, 0.0], "optB88-vdW": [0.0, 0.0, 0.0], "RPBE": [-13.1, -11.9, -11.1], "range": [13.1, 11.9, 11.1], "range_without_RPBE": [0.0, 0.0, 0.0]}}}, "in_rev-vdW-DF2": {"apart": {"Hacac*": "C to 1 Si (×2); O to 1 Si (×2); C to 1 Co", "acac*": "C to 1 Si; O to 1 Si (×2); C to 1 Co (×2)", "H*": "H to 1 Co and 1 Si"}, "along_the_path": {"before": {"eV_against_the_top_on_the_structures_mesh": -0.42, "parting_O14–H15_Å": 1.0, "bonded": "C to 1 Co (×2); O to 1 Si (×2); C to 1 Si"}, "top": {"eV_against_the_top_on_the_structures_mesh": 0.0, "parting_O14–H15_Å": 1.3, "bonded": "C to 1 Co (×2); O to 1 Si (×2); C to 1 Si"}, "after": {"eV_against_the_top_on_the_structures_mesh": -0.91, "parting_O14–H15_Å": 2.45, "bonded": "C to 1 Co (×2); O to 1 Si (×2); C to 1 Si; H to 1 Co and 1 Si"}}, "at_the_top": {"bonds_to_the_slab_Å": {"C5–Co(s)": [2.09], "O6–Si(s)": [1.72], "C7–Co(s)": [2.1], "C9–Si(s)": [1.93], "O14–Si(s)": [1.83]}, "own_bonds_Å": {"C1–C5": 1.5, "C5–O6": 1.42, "C5–C7": 1.43, "C7–C9": 1.51, "C9–C10": 1.52, "C9–O14": 1.51}, "bader_charge_e": -1.98, "bader_charges_e": {"C1": 0.04, "C5": 0.38, "O6": -1.29, "C7": -0.13, "C9": -0.21, "C10": 0.03, "O14": -1.17}, "work_function_eV": {"clean": 5.09, "with_it": 4.58}, "d_band_centre_of_the_bonded_atoms_when_clean_eV": -1.17, "largest_move_of_a_slab_atom_Å": 0.35, "wavenumbers_cm-1": "1359i 130 140 154 177 188 227 253 258 303 319 363 426 445 502 543 582 626 721 786 830 850 894 929 985 1009 1015 1072 1112 1156 1218 1346 1354 1373 1414 1425 1426 1437 2921 2922 2993 2994 3008 3012 3032", "structure_Å": "C1 0.00 0.00 3.00; H2 -0.81 0.73 3.14; H3 0.91 0.53 2.70; H4 0.20 -0.49 3.97; C5 -0.38 -1.06 2.01; O6 0.72 -1.91 1.74; C7 -1.74 -1.49 1.91; H8 -2.45 -0.89 2.49; C9 -2.18 -2.91 1.62; C10 -1.84 -3.90 2.72; H11 -2.35 -3.62 3.65; H12 -0.76 -3.90 2.89; H13 -2.15 -4.92 2.43; O14 -3.67 -2.99 1.40; H15 -4.49 -2.06 1.01; Co(s) -1.11 -0.61 0.11; Si(s) 0.75 -2.22 0.05; Si(s) -1.46 -3.13 -0.15; Si(s) -4.18 -4.02 -0.03"}}, "notes": ["In RPBE the reactant lies above the free molecule at this structure, so that method's rates here mean little.", "No barrier was sought between the gas and its adsorbed state."], "run_times": ["a search for a fragment's poses with the learned potential PET-MAD (105 atoms): 1,328 s on 16 vCPUs (AMD EPYC).", "a search for a step's saddles with the learned potential PET-MAD (105 atoms): 1,167 s on 16 vCPUs (AMD EPYC).", "rev-vdW-DF2 search for a saddle and its ends in our DFT code, with the learned potential PET-MAD choosing the steps, 2 runs (105 atoms): 795 to 910 s each on 16 vCPUs (AMD EPYC, Intel Xeon).", "rev-vdW-DF2 relaxation of a slab in our DFT code (90 atoms): 25 s on 16 vCPUs (AMD EPYC).", "rev-vdW-DF2 single point on a slab in our DFT code, with a search for lower electronic states, 3 runs (90 to 105 atoms): 59 to 470 s each on 16 vCPUs (AMD EPYC, Intel Xeon).", "r²SCAN+rVV10 single point on a slab in our DFT code, with a search for lower electronic states, 2 runs (90 to 105 atoms): 132 to 135 s each on 16 vCPUs (AMD EPYC).", "optB88-vdW single point on a slab in our DFT code, with a search for lower electronic states, 2 runs (90 to 105 atoms): 136 to 154 s each on 16 vCPUs (Intel Xeon).", "RPBE single point on a slab in our DFT code, with a search for lower electronic states, 2 runs (90 to 105 atoms): 38 to 151 s each on 16 vCPUs (AMD EPYC, Intel Xeon).", "searches for saddles and their ends with a learned potential, and not DFT (105 atoms): 21 s on one shared H100.", "rev-vdW-DF2 force constants of an adsorbate by finite differences in our DFT code, 3 runs (105 atoms): 394 to 723 s each on 16 vCPUs (AMD EPYC, Intel Xeon)."]}